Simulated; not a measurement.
{"formula": "Nb3SCl7", "space_group": "P3m1", "property": "spin–orbit splittings at the band edges", "method": {"name": "r²SCAN with spin–orbit coupling", "program": "dft", "known_error": "In our tests on 11 semiconductors with no atom heavier than tellurium, r²SCAN's split-off energies were typically 5% under the measured ones (in Carrier and Wei, arXiv:cond-mat/0403409), while its gaps are usually too narrow, and its spin splittings have had only one test against measurement (Sakano et al., arXiv:1205.3005)."}, "notes": ["The bands, and so the gap, were made self-consistent with spin–orbit coupling, with no atom moved."], "caution": "The crystal's structure or ground state is in some doubt; see the notes after the results.", "values": {"r²SCAN_gap_without_the_coupling_eV": 1.03, "r²SCAN_gap_with_the_coupling_eV": 1.04, "valence_top_at": "M", "conduction_bottom_at": "M", "valence_spin_splitting_meV": 0, "valence_spin_splitting_coefficient_α_eV_Å": "under 0.05", "conduction_spin_splitting_meV": 0, "conduction_spin_splitting_coefficient_α_eV_Å": "under 0.05"}, "structure": {"cell": {"a": 6.803, "c": 6.062}, "sites": [["Nb", "3d", 0.1387, 0.8613, 0], ["S", "1a", 0, 0, 0.2866], ["Cl", "1b", "1/3", "2/3", 0.7767], ["Cl", "3d", 0.5006, 0.4994, 0.2219], ["Cl", "3d", 0.8314, 0.1686, 0.742]], "relaxed_in": "r²SCAN+rVV10", "starting_structure": "a calculated one, made by putting other elements into a structure from the Materials Project or the Crystallography Open Database and relaxing it with the learned potential PET-OMat"}, "ground_state": {"method": "r²SCAN+rVV10", "program": "dft", "energy_above_hull_meV_per_atom": 0, "magnetic_order": "none"}, "notes_on_the_results": {"notes": ["Without the coupling, neither edge is a threefold level that lies clear of the other bands, so no split-off energy is given.", "Spins at the valence edge: the band's two branches lie within 1 meV of each other. Near M they have no splitting that is linear in k, or one with a coefficient under 0.05 eV Å. The fit gives about 0.024, which is too small to be resolved here.", "Spins at the conduction edge: the band's two branches lie within 1 meV of each other. Near M they have no splitting that is linear in k, or one with a coefficient under 0.05 eV Å. The fit gives about 0.040, which is too small to be resolved here.", "The remaining notes are on the crystal's structure and ground state.", "At its size, the gap in r²SCAN+rVV10 is typically 20 to 40% too narrow, by our tests, and can be under half the real one."]}, "run_times": {"this_property": ["r²SCAN single point, 2 runs (11 atoms): 8 s (48 k-points) and 10 s (180 k-points) on 4 vCPUs (AMD EPYC).", "r²SCAN single point with band energies, 2 runs (11 atoms, 48 k-points): 5 s (bands at 7 k-points) and 14 s (bands at 52 k-points) on 4 vCPUs (AMD EPYC).", "r²SCAN+SOC single point with band energies (11 atoms, 48 k-points, with a search for the band edges over many further k-points): 24 s on 16 vCPUs (AMD EPYC).", "Together these used 8.9 vCPU-minutes."]}}